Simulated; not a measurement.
{"formula": "LaCu3", "space_group": "Pmmn", "property": "optical response and colour of a metal", "method": {"name": "r²SCAN", "program": "dft", "known_error": "In our tests on 21 metals, its reflectance near 633 nm missed the measured one by 4 percentage points in the median, but by 19 to 28 in copper, TiN and AuAl₂, and in an earlier test by 38 in VN."}, "notes": ["The spectrum is that of independent particles, without local fields or spin–orbit coupling. The free electrons' damping isn't calculated, but taken as 0.1 eV. The transitions between bands are smeared by 0.1 eV, and their lifetimes, which would smooth peaks and dips, are left out.", "A reflectance is a flat surface's at normal incidence, and the colour is that of its mirror reflection in daylight. They and ε are means over polarisations. The film is free-standing and has that mean ε, and the sunlight is AM1.5G. The sphere is far smaller than the wavelength, and a value for a range is a mean over photon energy.", "r²SCAN puts the filled d bands of Cu too high, so any transitions from them begin too low, in a true metal by some tenths of an eV. r²SCAN misplaces the f levels of La, so the transitions from or to them are unreliable.", "The lowest plasmon is taken as the first energy at which ε₁ rises through zero with an ε₂ under 2, or under 5 if that zero is sharp. The strongest peak of energy loss can lie far higher. Over 8 eV ε₁ often grazes zero, so the plasmon can be many eV wide, and another zero could have counted. Its energy hasn't been tested against measurement."], "values": {"unscreened_plasma_energy_of_free_electrons_eV": 3.61, "least_unscreened_plasma_energy_over_polarisations_eV": 2.31, "polarisation_of_plasmon_and_onset": "along a", "lowest_plasmon_eV": 11.01, "interband_onset_eV": null, "reflectance_percent": {"450 nm": 49, "550 nm": 54, "633 nm": 66, "650 nm": 68}, "permittivity_at_633_nm": {"ε1": -9.7, "ε2": 12}, "interband_ε2": {"0.5 eV": 79, "0.75 eV": 69, "1 eV": 49, "1.25 eV": 33, "1.5 eV": 24, "2 eV": 12, "3 eV": 12, "5 eV": 5.7}, "plasmonic_quality_−ε1/ε2_at_633_nm": 0.79, "colour_CIELAB": {"L*": 80, "a*": 6, "b*": 7, "C*": 9}, "sunlight_absorbed_by_an_opaque_piece_percent": 35, "daylight_through_a_10_nm_film_percent": 36, "width_of_hyperbolic_range_eV": 0.0, "absorption_of_a_small_sphere_in_water_um2_per_um3": {"400 to 700 nm": 21, "700 to 1350 nm": 4.0}, "mean_interband_ε2_from_800_to_2500_nm": 49}, "structure": {"origin_choice": 2, "cell": {"a": 4.229, "b": 6.335, "c": 5.499}, "sites": [["La", "2a", 0.25, 0.25, 0.1226], ["Cu", "2b", 0.25, 0.75, 0.3272], ["Cu", "4e", 0.25, 0.0506, 0.6163]], "relaxed_in": "r²SCAN", "starting_structure": "a calculated one from the Alexandria database"}, "ground_state": {"method": "r²SCAN", "program": "dft", "energy_above_hull_meV_per_atom": 42, "magnetic_order": "none"}, "notes_on_the_results": {"notes": ["The free electrons' plasma energy is 3.61 eV (4.2 along a, 4.0 along b and 2.3 along c). The plasmon is given for light polarised along a, where the crystal conducts best. With the transitions between bands, the lowest plasmon lies at 11.01 eV, where that polarisation's ε₁ rises through zero and ε₂, with the free electrons' part, is 1.2.", "For light polarised along a, the ε₂ of the transitions between bands is already over 1 at 0.3 eV, the lowest energy that is looked at, so no onset is given. A clear window, in which it stays under 1 just above the plasmon, is looked for only where the plasmon lies under 5 eV.", "At 633 nm, by axis, ε is −11 + 8.3i along a, −12 + 15i along b and −6.2 + 13i along c. Depending on the polarisation, it reflects 73% along a, 68% along b and 58% along c, a contrast of 14 points by the unrounded values.", "The absorption of a small sphere of it in water has no strong, clear peak between 0.5 and 5 eV, but rises to 86 μm² per μm³ by 5 eV. The sphere's plasmon needs ε₁ near −3.5 and a small ε₂.", "From 0.3 eV, the lowest energy that is looked at, to 1.08 eV, ε₁ is negative for one polarisation and positive for another, and that is the widest of several such stretches. But to count as hyperbolic it has to be larger in size than ε₂ in both, and no such range is 0.05 eV wide. Within that stretch it comes nearest at 0.88 eV, where ε is −44 + 78i along a, −30 + 51i along b and 12 + 48i along c.", "The remaining notes are on the crystal's structure and ground state.", "Another structure of this formula, one from Alexandria in space group Pnma, lies 19 meV per atom below the crystal."]}, "run_times": {"this_property": ["r²SCAN single point with independent-particle optics (8 atoms, 420 k-points, 210-point k-mesh for the optics, 138 bands, k·p interpolation between the k-points): 66 s on 4 vCPUs (Intel Xeon)."]}}